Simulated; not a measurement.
{"material": "amorphous Hf₆₀Ti₄₀ oxide", "nominal_atomic_percent": {"Hf": 20.0, "O": 66.67, "Ti": 13.33}, "how_its_cells_were_made": "The learned potential PET-MAD-S 1.6 cooled 6 melts of about 100 atoms (starting temperature 4100 to 4400 K) at 89 to 97 K/ps, with its pressure corrected to DFT's, to 45% of their starting temperature, and then to 300 K in a few ps. VASP, in r²SCAN+rVV10 without spin, then relaxed each glass's atoms and volume at 0 K. Springs kept the hot anions from pairing. So fast a quench leaves more disorder than a real glass has, and the composition may really crystallise or unmix.", "cell": "Number 3 of 6. One cell's values scatter about the glass's.", "atoms_in_the_cell": {"Hf": 20, "O": 66, "Ti": 13}, "structure": {"method": "A learned potential's quench, last relaxed in r²SCAN+rVV10 by our DFT code.", "cubic_cell_side_angstrom": 10.539, "positions_angstrom": {"Hf": [[0.39, 10.34, 2.69], [5.2, 3.63, 0.92], [7.21, 9.85, 6.78], [2.99, 2.85, 3.85], [6.66, 1.91, 9.11], [2.55, 7.54, 3.31], [4.97, 5.43, 8.79], [10.49, 3.29, 2.42], [5.57, 9.92, 3.74], [1.5, 6.97, 8.35], [2.0, 1.66, 10.13], [2.72, 0.0, 4.97], [0.13, 7.05, 1.42], [8.59, 3.11, 6.98], [7.26, 6.42, 5.9], [1.38, 3.26, 6.77], [9.82, 4.23, 9.83], [5.24, 7.15, 1.18], [10.47, 5.62, 5.14], [8.19, 8.28, 3.23]], "O": [[6.01, 7.0, 9.84], [4.43, 6.6, 3.02], [8.08, 2.52, 5.06], [9.43, 9.64, 3.99], [4.23, 1.09, 3.75], [1.45, 5.24, 9.53], [0.63, 6.71, 3.57], [5.82, 9.51, 8.24], [3.87, 10.0, 6.48], [6.47, 3.02, 7.19], [1.52, 5.34, 6.67], [9.3, 9.83, 6.56], [5.72, 3.75, 9.51], [7.0, 0.63, 2.93], [8.67, 6.67, 2.06], [3.83, 4.07, 7.44], [6.79, 8.62, 4.86], [4.78, 1.38, 8.19], [3.28, 3.07, 0.22], [9.4, 4.59, 3.52], [8.26, 3.18, 9.06], [10.24, 1.96, 6.46], [9.0, 6.09, 9.61], [6.33, 5.34, 1.43], [8.73, 5.01, 6.13], [5.21, 6.04, 5.69], [1.29, 9.21, 4.25], [0.84, 3.7, 4.81], [0.76, 7.81, 10.14], [2.72, 7.34, 5.34], [7.75, 7.88, 7.21], [6.35, 8.55, 2.26], [1.25, 0.21, 0.82], [6.83, 3.14, 2.71], [2.17, 6.3, 1.63], [0.25, 7.41, 6.72], [1.58, 1.75, 8.2], [3.47, 6.54, 7.96], [2.91, 2.07, 5.84], [1.44, 8.64, 1.92], [2.58, 8.72, 8.74], [5.23, 3.24, 4.97], [8.17, 0.82, 0.01], [8.17, 8.76, 9.6], [9.47, 9.05, 1.54], [10.32, 3.94, 7.91], [9.0, 7.25, 4.85], [4.33, 3.87, 2.69], [7.88, 0.96, 7.73], [6.09, 1.86, 0.58], [3.33, 0.11, 9.96], [3.75, 8.37, 0.81], [0.12, 5.05, 1.12], [1.88, 3.62, 2.3], [6.73, 5.74, 7.81], [6.93, 5.58, 3.97], [10.48, 10.4, 9.16], [6.21, 0.51, 5.42], [9.59, 1.43, 2.34], [4.09, 5.46, 0.17], [3.74, 9.18, 3.73], [3.23, 4.77, 4.67], [8.64, 3.58, 1.19], [0.48, 2.81, 0.23], [1.55, 1.22, 3.6], [1.21, 10.08, 6.45]], "Ti": [[2.27, 9.15, 0.08], [4.11, 10.02, 8.24], [5.06, 5.12, 3.94], [0.05, 0.46, 7.44], [4.73, 2.65, 6.78], [3.34, 5.93, 6.13], [7.65, 7.07, 8.93], [10.41, 8.8, 5.53], [7.78, 1.76, 1.64], [7.91, 4.93, 2.43], [6.6, 2.09, 4.34], [9.23, 9.88, 10.37], [2.2, 4.76, 0.66]]}}, "density": {"method": "The volume that VASP's r²SCAN+rVV10 gave after the learned potential's quench.", "known_error": "It was 4% from the measured density (root mean square) in 45 oxide glasses and dense films.", "g_per_cm3": 7.45}, "thermal_conductivity": {"method": "Calculated by the harmonic theory of Allen and Feldman, in r²SCAN+rVV10 without spin, by our plane-wave PAW DFT code. That relaxed the cell's atoms again at its volume, to 0.003 eV/Å, and found its force constants by perturbation theory, at 500 eV and Γ. They were interpolated to 4×4×4 wavevectors, with the long-ranged forces of the Born charges. A mode's diffusivity sums its couplings to the others by the heat flux, and we gave that sum's delta function a Gaussian's standard deviation of 1.2 meV, which is four spacings of the lower half of the modes. The modes have Bose–Einstein statistics, and the structure is frozen at every temperature. Anharmonicity, the long free paths of sound waves, any electrons' heat and a film's interfaces are left out.", "known_error": "It usually reads low, and it failed its check on films. For about 55 bulk oxide glasses at room temperature, it gave a median 0.8 of the measured value, and 0.65 to 1.1 for eight in ten. About a quarter of those were measured as diffusivities, which we multiplied by our own heat capacities. For 19 oxide and nitride films the median was 0.8 too, but that range was 0.5 to 1.6, and it predicted the changes between one laboratory's films no better than assuming none. In–Zn and In–Ga–Zn oxides read 0.45 to 0.75, and no oxide of Hf or Zr could be checked. Other temperatures are nearly unchecked, and the cold values can be much lower still, as Si₃N₄'s was at 100 K.", "at_300_k_w_per_m_k": 0.911, "along_x_y_and_z_at_300_k_w_per_m_k": [0.902, 0.895, 0.936], "by_temperature_w_per_m_k": {"100 K": 0.408, "150 K": 0.589, "200 K": 0.73, "250 K": 0.834, "300 K": 0.911, "400 K": 1.01, "500 K": 1.06, "600 K": 1.1}}, "dielectric_response": {"method": "Perturbation theory in r²SCAN+rVV10 by our DFT code, on a shifted 2×2×2 mesh, with the ions' part from the harmonic modes at Γ. One soft mode can dominate that part in a cell.", "known_error": "These weren't themselves checked against measurements. In 356 oxide cells both constants were a median 2% above those of a method in VASP, whose static constant erred by about 25% against measured oxides. That one was 1.6 to 1.8 times too high for five of nine films with much La or Zr, and only 0.4 to 0.6 of the four highest measured constants, those of Nb₂O₅, SrTa₂O₆, LaLuO₃ and a bismuth borate.", "electronic_dielectric_constant": 4.82, "static_dielectric_constant": 21.4, "mean_born_charges_e": {"Hf": 5.23, "O": -2.55, "Ti": 4.89}}, "run_times": ["r²SCAN+rVV10 relaxation, perturbation theory with a field and Allen–Feldman sums in our DFT code (99 atoms): 665 s on 16 vCPUs (AMD EPYC)."]}